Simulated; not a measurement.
{"formula": "Pt5Zn2Si", "space_group": "Pbam", "property": "orbital make-up of the electronic states", "method": {"name": "r²SCAN, with Löwdin's projections of the states", "program": "our DFT code", "known_error": "In our tests on 61 crystals, our DFT code and VASP agreed within 0.05 eV on a centre and 1 point on a share nine times in ten, but another choice of orbitals often changes a share by 10 to 60% of itself, and typically moves a centre by 0.1 eV, or by 0.3 for an early metal's d and 0.7 for a metal's p."}, "notes": ["Our DFT code projects the states on free atoms' orbitals, made orthogonal by Löwdin's method, and our own script averages over energy, so counts and shares are approximate.", "A shell's centre is the mean energy of the middle 80% of its filled states, over all its element's atoms, and its marks are the means around their 10% and 90% points. Its count includes its share of the bonds, so a formally empty shell has one too.", "In our tests against measurement (in arXiv:1505.05245 and arXiv:2007.11150), r²SCAN put the d states of Zn and Cd 1.6 to 3.2 eV too high.", "Energies are from the Fermi level, and states are counted down to −12 eV, or −17 for Zn 3d and Si 3p. A shell may have gaps between its marks, so its centre is a mean and needn't be a level. Weight in a distant band can pull a mark far out, and the centre too.", "Densities of states are of both spins, and are converged to about 5%, except beside narrow peaks and in dips. Those at the Fermi level are averaged over about 0.1 eV, so beside a steep edge they take in its tail.", "The rest of the states lies in shells that aren't named, such as most elements' outer s, or in no orbital, as between the atoms. Most metals' empty p shells aren't projected on, so their neighbours' counts and shares take in part of that weight.", "These states are calculated without spin–orbit coupling, which would split Pt 5d."], "structure": {"cell": {"a": 5.477, "b": 10.496, "c": 3.997}, "sites": [["Pt", "2a", 0, 0, 0], ["Pt", "4g", 0.0811, 0.2709, 0], ["Pt", "4h", 0.1848, 0.5995, 0.5], ["Zn", "4h", 0.1541, 0.8538, 0.5], ["Si", "2c", 0, 0.5, 0]], "relaxed_in": "r²SCAN", "starting_structure": "a calculated one from the Alexandria database"}, "values": {"filled_shells": {"Pt 5d": {"electrons_per_atom": 9.2, "centre_eV": -3.65, "lower_mark_eV": -6.5, "upper_mark_eV": -1.5}, "Zn 3d": {"electrons_per_atom": 10.0, "centre_eV": -7.43, "lower_mark_eV": -7.8, "upper_mark_eV": -6.1}, "Si 3p": {"electrons_per_atom": 2.9, "centre_eV": -5.38, "lower_mark_eV": -8.2, "upper_mark_eV": -1.3}}, "states_at_the_fermi_level_per_eV_per_atom": 0.19, "mean_states_per_eV_per_atom_in_ranges_from_the_fermi_level": {"−1.5 to 0 eV": 0.47, "−0.3 to 0 eV": 0.2, "0 to 0.3 eV": 0.17, "0 to 1.5 eV": 0.29}, "shares_at_the_fermi_level_percent": {"Pt 5d": 50, "Si 3p": 12, "Zn 3d": 1, "the rest": 37}, "states_at_the_fermi_level_per_eV_per_atom_of_its_element": {"Pt 5d": 0.15, "Zn 3d": 0.005, "Si 3p": 0.19}}, "ground_state": {"method": "r²SCAN", "program": "our DFT code", "energy_above_hull_meV_per_atom": 15, "magnetic_order": "none"}, "notes_on_the_results": {"notes": ["Within 1.5 eV of the Fermi level the density of states, per eV and atom and averaged over about 0.1 eV, is highest (0.79) at the lower end of that range. Within 1.5 eV of the Fermi level it is lowest (0.16) at +0.20 eV."]}, "run_times": {"this_property": ["Our DFT code, r²SCAN single point with density of states (16 atoms, 252 k-points, 1,428-point k-mesh for the density of states): 50 s on 16 vCPUs (AMD EPYC)."]}}